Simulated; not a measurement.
{"formula": "AuAsF6", "space_group": "F-43m", "property": "refractive index and optical absorption", "method": {"name": "r²SCAN by independent particles, moved to HSE06's gap, without excitons, local fields, phonons or spin–orbit coupling", "program": "dft", "known_error": "In our tests on 54 crystals with direct gaps over 1.2 eV, it missed the refractive index measured below the gap by 3% on average, while Abbe numbers were about a quarter too high, and absorption near the edge was often only half the measured."}, "notes": ["If p, d or f levels of Au form a band edge, spin–orbit coupling mixes them, which can brighten a weak or forbidden transition, though not one that parity forbids.", "The onsets share the error of HSE06's gap. In our tests on 150 semiconductors to which it gave 1 to 4 eV, HSE06 missed the measured gap by 0.3 eV on average, and was up to about 1 eV too narrow in ionic ones.", "The remaining notes are on the crystal's structure and ground state.", "In our tests on compounds of Rh, Ir, Pd, Pt or Au with oxygen or a halogen, the gap in r²SCAN was typically 30 to 50% narrower than HSE06's, which may itself be too wide.", "With spin–orbit coupling a gap in r²SCAN is usually too narrow, so it needn't be nearer the real one than the gap without."], "caution": "Some of these results are doubtful; see the notes after them.", "structure": {"cell": {"a": 7.82}, "sites": [["Au", "4a", 0, 0, 0], ["As", "4c", 0.25, 0.25, 0.25], ["F", "24g", 0.0271, 0.25, 0.25]], "relaxed_in": "r²SCAN", "starting_structure": "a calculated one from the Open Quantum Materials Database"}, "values": {"refractive_index_at_long_wavelengths": 1.53, "electronic_permittivity": 2.34, "refractive_index_at_589_nm": 1.55, "abbe_number": 38, "onset_of_direct_absorption_at_1_per_μm_eV": 3.76, "onset_above_band_gap_eV": 0.67, "onset_of_direct_absorption_at_10_per_μm_eV": 4.99, "direct_absorption_at_589_nm_per_μm": 0, "efficiency_of_an_ideal_solar_cell_0.5_μm_thick_by_direct_absorption_percent": 0.3}, "ground_state": {"method": "r²SCAN", "program": "dft", "energy_above_hull_meV_per_atom": 83, "magnetic_order": "none"}, "notes_on_the_results": {"notes": ["Every transition is moved up by 1.59 eV, which makes the least direct gap 3.66 eV, as in HSE06. The band gap in HSE06 is 3.09 eV, and without phonons nothing is absorbed between the two.", "The transition across r²SCAN's least direct gap, at Γ, is weak: its Kane energy 2|p|²/m is 0.09 eV, as a mean over polarisations. That is summed over the 3 transitions within about 0.03 eV of the lowest. The first transition at that point whose mean Kane energy is 1 eV or more lies 3.03 eV higher.", "Up to 11 eV, the mean ε₂, smoothed by 0.1 eV, has peaks of 0.79 at 5.1 eV, 0.84 at 8.7 eV and 2.8 at 10.1 eV.", "Sunlight (AM1.5G) offers 1.4 mA/cm² above the band gap of 3.09 eV, of which a film 500 nm thick on a mirror, with no reflection at its front, absorbs 0.1 by direct transitions. With only the radiative loss of a perfect absorber with that gap, a film's efficiency would be 0.3%. With so indirect a gap a real film also absorbs with a phonon's help, as silicon does, and could be far more efficient.", "Spin–orbit coupling, which is left out, narrows the least direct gap by 0.63 eV, and may move the onsets by as much. A solar cell's efficiency could be far from this one."]}, "run_times": {"this_property": ["HSE06 single point (8 atoms, 4×4×4 k-mesh): 10 s on 16 vCPUs (AMD EPYC).", "r²SCAN single point with independent-particle optics (8 atoms, 5×5×5 k-mesh, 64 bands, k·p interpolation between the k-points): 14 s on 4 vCPUs (AMD EPYC).", "r²SCAN single point with independent-particle optics (8 atoms, 5×5×5 k-mesh, 1 k-point for the optics, 13 empty bands): 6 s on 4 vCPUs (AMD EPYC).", "Together these used 4.0 vCPU-minutes."]}}